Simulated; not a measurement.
{"formula": "In2O3", "space_group": "Ia-3", "property": "the elastic constants, and the bulk, shear and Young's moduli", "method": {"name": "small strains, starting from the crystal as relaxed in PBE", "program": "our DFT code", "run_in": "PBE", "as_run": ["Our DFT code strained the relaxed crystal, in PBE."], "in_general": "The cell is strained slightly along each independent direction, its atoms are relaxed, and the elastic constants are read from the stresses, in the ground state's own method and magnetic order. The moduli are Hill's means for a dense polycrystal at 0 K. They say how a perfect crystal gives at first, and nothing of when it yields or breaks. Our DFT code, VASP or ABINIT gives the forces and stresses, and our own scripts fit the constants to them. Outside our DFT code they also relax the atoms, and they correct VASP's stress for its cutoff."}, "notes": ["Our DFT code strained the relaxed crystal, in PBE."], "structure": {"cell": {"a": 10.288}, "sites": [["In", "8a", 0, 0, 0], ["In", "24d", 0.2839, 0, 0.25], ["O", "48e", 0.0954, 0.1397, 0.6325]], "relaxed_in": "PBE", "starting_structure": "a measured one from the Crystallography Open Database"}, "values": {"bulk_modulus_in_GPa": 143, "shear_modulus_in_GPa": 57, "Young's_modulus_in_GPa": 151}, "notes_on_the_results": {"notes": ["Elastic constants in GPa (atoms relaxed under strains of about 1%): C₁₁ = 221, C₁₂ = 104, C₄₄ = 56.0.", "A polycrystal, by Hill's mean: bulk modulus 143 GPa, shear modulus 57.0 GPa, Young's modulus 151 GPa, Poisson's ratio 0.32."]}, "run_times": {"this_calculation": ["Our DFT code, PBE relaxation in a fixed cell for the elastic constants, 3 runs (40 atoms, 5×5×5 k-mesh): from 15 s (3 steps) to 89 s (4 steps) on 16 vCPUs (AMD EPYC), summing to 3.1 min."]}}